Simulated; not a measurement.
{"formula": "KNaSeO4", "space_group": "I-4", "property": "electric field gradients and quadrupole couplings", "method": {"name": "r²SCAN", "program": "dft", "known_error": "In our tests on 74 crystals, 83 quadrupole couplings of various elements lay typically 10% from the measured ones, and within 25% four times in five, though small ones can be far off."}, "notes": ["The gradients are for atoms at rest. Vzz is the tensor's principal value of largest size. A coupling is the size of eQVzz/h, for the isotope's tabulated quadrupole moment Q (Stone, IAEA, INDC(NDS)-0833, 2021).", "The remaining notes are on the crystal's structure and ground state.", "The gap in r²SCAN is typically 20 to 30% too narrow, by our tests."], "structure": {"cell": {"a": 5.917, "c": 8.155}, "sites": [["K", "2a", 0, 0, 0], ["Na", "2b", 0, 0, 0.5], ["Se", "2c", 0, 0.5, 0.25], ["O", "8g", 0.1288, 0.3098, 0.3641]], "relaxed_in": "r²SCAN", "starting_structure": "a calculated one from the Alexandria database"}, "values": {"sites": {"K": {"Vzz_1e21_V_per_m2": 1.97, "asymmetry": 0.0, "isotope": "39K", "quadrupole_coupling_size_MHz": 2.87, "highest_NQR_line_MHz": 1.44}, "Na": {"Vzz_1e21_V_per_m2": 0.65, "asymmetry": 0.0, "Vzz_axis": "along c", "isotope": "23Na", "quadrupole_coupling_size_MHz": 1.64, "highest_NQR_line_MHz": 0.82}, "Se": {"Vzz_1e21_V_per_m2": -0.063, "asymmetry": 0.0}, "O": {"Vzz_1e21_V_per_m2": 16.9, "asymmetry": 0.02, "isotope": "17O", "quadrupole_coupling_size_MHz": 10.5, "highest_NQR_line_MHz": 3.14}}}, "ground_state": {"method": "r²SCAN", "program": "dft", "energy_above_hull_meV_per_atom": 58, "magnetic_order": "none"}, "run_times": {"this_property": ["r²SCAN single point with electric field gradients (7 atoms, 7×7×7 k-mesh): 18 s on 4 vCPUs (Intel Xeon)."]}}